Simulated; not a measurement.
{"property": "binding of a point defect to a dislocation", "host": "GaAs", "host_structure": "zinc-blende", "dislocation": "90° Shockley partial", "burgers_vector": "1/6⟨112⟩, 2.31 Å long", "line": "⟨110⟩", "glide_plane": "{111}", "core": "As core", "form": "glide set, with the double-period reconstruction", "defect": "interstitial Ni", "series": ["Interstitials at the 90° Shockley partial (As core; double period) in GaAs, by defect", "Interstitial Ni at the dislocations of GaAs, by dislocation"], "definition": "The defect's energy in the perfect crystal less that at its best place found at the core, each over the same cell without it, so that a positive value means attraction. The defect is defined by the atoms added and removed, and may take any shape. The main value has the Fermi level at the middle of each method's own gap, and on each side the charge that HSE06 makes stable there, among those found. The cores' own bands keep their filling.", "cell": "A periodic cell of 576 atoms, 16.0 Å long along the line, has two straight dislocations of opposite sign, joined by a ribbon of intrinsic stacking fault. Each lies 20 Å from the nearest other, and the cell was strained to cancel its mean stress, except along the line. The two cores are chemically unlike, and can carry opposite charges, which shifts each one's electrostatic potential. One dislocation takes the defect.", "method": "Plane-wave PAW DFT in our DFT code, at 0 K, with no vibrations or spin–orbit coupling. Every run has a cutoff of 330 eV (the middle of its fade, and below the program's default for many elements), with our DFT code's larger frozen core for As, and Gaussian smearing of 0.01 eV. r²SCAN relaxed the structures, at its own lattice. The values in HSE06 and a dielectric-dependent r²SCAN hybrid (8.6% exact exchange, which is 1/ε∞ in r²SCAN) are single points on those. Each supercell's energy follows our DFT code's search for lower electronic states, magnetic ones included. The reference is a perfect supercell of 576 atoms with the same length along the line. Forces are under 0.02 eV/Å, at the k-point (¼, ¼, ¼). Charged cells have Kumagai and Oba's correction, with r²SCAN's static permittivity (a mean of 13.7), and the two cells are aligned by the potential at the atoms farthest from the cores. A charge counts only where our own test finds its carriers bound to the defect, and not spread through the cell or along a core. A carrier that only a hybrid's own relaxation would trap is missed.", "search": "At the core the learned potential PET-OMat made 96 relaxations, from unlike hollows and other places and from random leaps. At each charge of the main search another learned potential relaxed 76 starts. In 256 more in all, the interstitial had changed places with a near atom. DFT relaxed 40 structures: the lowest of those, and at other charges its own lowest and some with a bond opened, and some for their likeness to the crystal's best. The perfect crystal was searched likewise, with 7 in DFT.", "known_errors": "This kind of calculation missed its small check against measurements. In Si, r²SCAN binds neutral O 44% and neutral B 90% more strongly than measured, and neutral Au 53% more weakly, though measurements average over sites. A weaker check of sites, mostly against images of nitride alloys, passed with 9 of 10: in eight cases in GaN, AlN and diamond (four from one experiment) r²SCAN puts the solute on the observed side of the core, as its size alone would, and in GaN it picks the dislocation that gathers more Al, but not the one that gathers more Mg. Binding energies in other hosts, and the charge levels, are unchecked. In 15 repeats, a cell with 1.8 times the atoms changed r²SCAN's binding by 0.025 eV (3%) on average, and by up to 0.08 eV (20%) for a charged dopant in GaAs. In 5, a longer line changed it by 0.016 eV (1%) on average. In 29 random cases, two searches from different seeds, one twice as wide and neither with exchanges of atoms, gave main values within 0.05 eV in 25. For a vacancy and an interstitial in SiC they differed by 0.6 and 0.7 eV (19 and 66%). In 6 cases the energy at some charge differed by over 0.1 eV, so the other charges and the levels are less sure. On 67 bindings in 14 semiconductors, r²SCAN in VASP differed by 0.024 eV (2%) on average, and at most by 0.18 eV (43%), for Cu in InP. That leaves out five in which VASP ended in another spin state, and those in which it gave no value. In 58 tests of r²SCAN, PBEsol and RPBE on small cells, these settings gave forces within 0.5% of those at 600 eV with the default cores.", "doubts": ["A charged defect's binding here includes the electrostatic potential of a charged line, which depends on the distance to the other core, and in a real crystal on its screening."], "charge": {"at_the_core": -1, "in_the_perfect_crystal": 0}, "binding_energy_eV": {"r²SCAN": 1.13, "HSE06": 1.07, "dielectric-dependent r²SCAN hybrid": 1.17}, "agreement": "All find attraction. They span 0.10 eV, or 9% of their mean size.", "by_charge": {"+2": {"r²SCAN at the core": "leaves holes in a band", "r²SCAN in the perfect crystal": "leaves holes in a band"}, "+1": {"r²SCAN at the core": "leaves holes in a band", "r²SCAN in the perfect crystal": "3 As + 3 Ga at 2.35–2.50 Å, 1.0 μB"}, "0": {"r²SCAN at the core": "2 Ga + 3 As at 2.28–2.43 Å, 0.0 μB", "r²SCAN in the perfect crystal": "3 As + 3 Ga at 2.39–2.43 Å, 0.0 μB", "binding_eV": {"r²SCAN": 0.82, "HSE06": 0.75}}, "−1": {"r²SCAN at the core": "1 Ga + 4 As at 2.23–2.52 Å, 1.0 μB", "r²SCAN in the perfect crystal": "not calculated"}, "−2": {"r²SCAN at the core": "1 Ga + 3 As at 2.20–2.31 Å, 0.0 μB", "r²SCAN in the perfect crystal": "leaves electrons in a band"}, "−3": {"r²SCAN at the core": "1 Ga + 3 As at 2.20–2.30 Å, 1.0 μB, but not stable while the clean core is neutral, so the core itself may hold these carriers", "r²SCAN in the perfect crystal": "not calculated"}}, "charge_levels": {"about": "Transitions between the charges that count, in eV above the perfect crystal's valence edge, so with no shallow, hydrogen-like ones. HSE06 has only the charges that r²SCAN makes stable, or nearly so, in or near its gap, at the core or in the crystal. The core's are given only within the window in which the clean core stays neutral, as judged by the clean array's bands and by opening a bond to trap two carriers. Here it's narrowed by a deeper trap, which separate runs found by relaxing a guest's charged form without the guest.", "r²SCAN": {"crystal's_gap": 0.96, "in_the_perfect_crystal": {"+1/0": 0.17}, "window": [0.2, 0.51], "at_the_core": {"−1/−2": 0.41}, "binding_eV_with_the_Fermi_level_at_the_window's_ends": [0.85, 1.26]}, "HSE06": {"crystal's_gap": 1.36, "in_the_perfect_crystal": {"+1/0": 0.6}, "window": [0.25, 0.78], "at_the_core": {"0/−1": 0.36}, "binding_eV_with_the_Fermi_level_at_the_window's_ends": [0.4, 1.17]}}, "by_place": {"about": "r²SCAN's binding at each unlike place that it relaxed, with the charge 0 there and in the perfect crystal. It leaves out 2 where the defect didn't hold that charge or the other dislocation changed, which may be lower.", "columns": ["x from the core's middle (Å)", "y", "the clean site's volume (% over the crystal's)", "nearest atoms", "binding (eV)"], "rows": [[-0.2, 1.7, 4.5, "2 Ga + 3 As at 2.28–2.43 Å", 0.82], [2.6, 0.5, 3.1, "1 Ga + 4 As at 2.26–2.47 Å", 0.75], [2.5, 1.6, 5.1, "3 As + 2 Ga at 2.30–2.55 Å", 0.75], [-0.9, 0.8, 4.3, "3 As + 1 Ga at 2.25–2.37 Å", 0.71], [0.3, 1.7, 4.5, "2 Ga + 3 As at 2.30–2.40 Å", 0.69], [-0.9, 4.9, 4.3, "3 As + 3 Ga at 2.39–2.47 Å", 0.26]]}, "structures_in_r²SCAN": {"about": "Of the main states. Atoms are given in Å from the guest, with z along the line, and at the core y normal to {111}. The crystal's nearest neighbours are 2.45 Å apart. An interstitial's clean site is the six nearest atoms of the clean cell. A Löwdin charge depends on its basis, and suits only a comparison of the two places.", "clean_core": {"period_ang": 8.02, "in_8.02_ang_of_line": {"rings_of_3_4_5_or_7_atoms": {"5": 4, "7": 8}, "atoms_without_their_four_usual_neighbours": {"As bonded to 1 As and 3 Ga": 4}}, "shortest_and_longest_bonds_ang": {"Ga–As": [2.39, 2.58], "As–As": [2.51, 2.51]}, "least_and_greatest_bond_angle_deg": [94, 133]}, "at_the_core": {"ang_from_the_core's_middle": 1.4, "side": "level with its middle", "clean_site's_Voronoi_volume_percent_over_the_crystal's": 1.8, "electron's_potential_energy_at_the_clean_site_over_the_far_atoms'_eV": -0.48, "nearest_atoms": "1 Ga + 4 As at 2.23–2.52 Å", "host_atoms_that_moved_over_0.3_bonds": 2, "Lowdin_charge_e": 0.65, "moment_added_to_the_cell_muB": 1.0, "guest's_Hirshfeld_moment_muB": 0.53, "charge_correction_eV": 0.05, "atoms": ["Ni 0.00 0.00 0.00", "Ga -2.14 -0.28 -0.57", "As 2.07 -0.96 -0.44", "As -0.33 -0.93 2.11", "As -0.54 -0.96 -2.23", "As -1.11 2.24 -0.32", "Ga 1.32 3.10 -0.42", "Ga 3.16 -0.06 1.51", "Ga 2.86 -0.08 -2.55", "As 2.59 2.36 1.58", "Ga -0.91 -3.33 1.75", "As 1.91 -1.04 3.35", "Ga 2.31 -3.39 -0.42", "Ga -0.99 -3.37 -2.30", "As 0.07 -4.25 -0.30", "Ga -2.32 3.18 1.64", "As 2.55 2.37 -2.47", "Ga -1.76 -0.05 3.90"]}, "in_the_perfect_crystal": {"nearest_atoms": "3 As + 3 Ga at 2.39–2.43 Å", "host_atoms_that_moved_over_0.3_bonds": 0, "Lowdin_charge_e": 0.48, "moment_added_to_the_cell_muB": 0.0, "relaxation_volume_from_the_cell's_pressure_ang3": 7.4, "atoms": ["Ni 0.00 0.00 0.00", "As -0.11 1.21 2.05", "As -0.11 1.21 -2.05", "As 1.07 -2.14 0.00", "Ga -1.34 2.02 0.00", "Ga -0.16 -1.31 -2.04", "Ga -0.16 -1.31 2.04", "As 3.33 1.18 0.00", "Ga 2.20 2.01 -2.02", "Ga 2.20 2.01 2.02", "Ga 3.37 -1.28 0.00", "Ga -3.60 -1.27 0.00", "As -3.64 1.18 0.00", "As -2.47 -2.11 -2.02", "As -2.47 -2.11 2.02"]}}, "run_times": ["r²SCAN relaxation of the host alone in the dipole's cell, with a search for lower electronic states, in our DFT code (576 atoms): 49 s on one H100.", "a search of a defect's sites and shapes, with the learned potential PET-OMat, 2 runs (576 atoms): 184 to 402 s each on 16 vCPUs (AMD EPYC, Intel Xeon).", "r²SCAN relaxation of the defect in the dipole's cell, with a search for lower electronic states, in our DFT code, 31 runs (577 atoms): 70 to 390 s each on one H200.", "relaxations with a learned potential, and not DFT, 15 runs (577 atoms): 6 to 46 s each on one shared H100.", "r²SCAN relaxation of the defect in the dipole's cell, with a search for lower electronic states, in our DFT code, 9 runs (577 atoms): 92 to 145 s each on one H100.", "r²SCAN relaxation of the host after the guest has left, in the dipole's cell, with a search for lower electronic states, in our DFT code, 2 runs (576 atoms): 71 to 73 s each on one H200.", "r²SCAN relaxation of the host after the guest has left, in the dipole's cell, with a search for lower electronic states, in our DFT code, 4 runs (576 atoms): 64 to 67 s each on one H100.", "HSE06 single point of the defect in the dipole's cell, with a search for lower electronic states, in our DFT code, 4 runs (577 atoms): 125 to 224 s each on one H200.", "HSE06 single point of the host alone in the dipole's cell, with a search for lower electronic states, in our DFT code (576 atoms): 87 s on one H200.", "HSE06 single point of the defect in the dipole's cell, with a search for lower electronic states, in our DFT code (577 atoms): 251 s on one H100.", "r²SCAN relaxation of carriers that the clean core traps, in the dipole's cell, with a search for lower electronic states, in our DFT code, 2 runs (576 atoms): 57 to 72 s each on one H200.", "HSE06 single point of carriers that the clean core traps, in the dipole's cell, with a search for lower electronic states, in our DFT code (576 atoms): 92 s on one H200.", "dielectric-dependent r²SCAN hybrid single point of the defect in the dipole's cell, with a search for lower electronic states, in our DFT code (577 atoms): 160 s on one H200.", "dielectric-dependent r²SCAN hybrid single point of the host alone in the dipole's cell, with a search for lower electronic states, in our DFT code (576 atoms): 120 s on one H200.", "r²SCAN relaxation of the host alone in the perfect supercell, with a search for lower electronic states, in our DFT code (576 atoms): 41 s on one H100.", "r²SCAN relaxation of the defect in the perfect supercell, with a search for lower electronic states, in our DFT code, 6 runs (577 atoms): 60 to 193 s each on one H200.", "r²SCAN relaxation of the defect in the perfect supercell, with a search for lower electronic states, in our DFT code (577 atoms): 120 s on one H100.", "HSE06 single point of the defect in the perfect supercell, with a search for lower electronic states, in our DFT code, 2 runs (577 atoms): 115 to 360 s each on one H200.", "HSE06 single point of the host alone in the perfect supercell, with a search for lower electronic states, in our DFT code (576 atoms): 87 s on one H200.", "dielectric-dependent r²SCAN hybrid single point of the defect in the perfect supercell, with a search for lower electronic states, in our DFT code (577 atoms): 143 s on one H200.", "dielectric-dependent r²SCAN hybrid single point of the host alone in the perfect supercell, with a search for lower electronic states, in our DFT code (576 atoms): 114 s on one H200."]}